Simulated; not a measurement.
{"formula": "C6H4Ag2N2O5", "space_group": "P2_1/c", "property": "point defect", "of": {"defect": "N vacancy", "site": ["N", "4e", 0.255, 0.1981, 0.6834]}, "method": {"name": "DD-RSH-CAM supercell at one k-point, with the atoms held where r²SCAN+rVV10 left them after a search in PBEsol, and corrected for its size", "program": "VASP 6.6.1, with our DFT code for the band gap and the permittivities, and pydefect 0.10.1 for the correction", "known_error": "Seven anion vacancies' levels were 0.2 eV from measured ones on average."}, "notes": ["Only the nearest neighbours are listed, so longer bonds may be left out.", "In our tests on nine oxides of Zn, Cd or main-group metals, DD-RSH-CAM's gap was always wider than the measured one, by 0.7 eV on average. So this gap may be too wide, and levels may lie nearer one edge or both than is given.", "The remaining notes are on the crystal's structure and ground state.", "r²SCAN+rVV10 puts Cu's and Ag's filled d levels too high, so such a compound's gap is typically 0.6 to 1.1 eV too narrow, and can close."], "caution": "Some of these results are doubtful; see the notes after them.", "values": {"host_band_gap_eV": 4.85, "stable_charges": [0, -1], "transition_levels": [{"charges": "0/-1", "above_valence_band_eV": null, "below_conduction_band_eV": null}]}, "structure": {"cell": {"a": 7.328, "b": 15.986, "c": 7.134, "beta": 113.2}, "sites": [["Ag", "4e", 0.0212, 0.1107, 0.4673], ["Ag", "4e", 0.2587, 0.604, 0.8402], ["C", "4e", 0.0412, 0.1891, 0.9873], ["C", "4e", 0.2276, 0.2194, 0.1588], ["C", "4e", 0.352, 0.0697, 0.2712], ["C", "4e", 0.3712, 0.1639, 0.285], ["C", "4e", 0.4225, 0.1697, 0.8276], ["C", "4e", 0.4347, 0.7247, 0.5473], ["O", "4e", 0.0121, 0.1112, 0.9759], ["O", "4e", 0.0681, 0.7423, 0.6337], ["O", "4e", 0.1827, 0.5153, 0.2465], ["O", "4e", 0.2732, 0.0374, 0.3819], ["O", "4e", 0.424, 0.0315, 0.1638], ["N", "4e", 0.255, 0.1981, 0.6834], ["N", "4e", 0.4616, 0.6927, 0.068], ["H", "4e", 0.1632, 0.5072, 0.372], ["H", "4e", 0.3259, 0.5241, 0.2868], ["H", "4e", 0.2993, 0.7031, 0.4263], ["H", "4e", 0.442, 0.1026, 0.8461]], "relaxed_in": "r²SCAN+rVV10", "starting_structure": "a measured one from the Crystallography Open Database"}, "ground_state": {"method": "r²SCAN+rVV10", "program": "our DFT code", "energy_above_hull_meV_per_atom": 235, "magnetic_order": "none"}, "notes_on_the_results": {"notes": ["Charges from +3 to −1 were calculated, in a supercell of 228 atoms whose images lie 12.1 Å apart. There, at one mean-value k-point, away from Γ, VASP relaxed twelve defect structures with PBEsol, and then, with r²SCAN+rVV10, the best at each charge that the defect held. A relaxation stops, often at its first step in the second functional, once it is predicted to gain under 4 meV more in the first or 8 meV in the second, and that gain is counted. One that runs out of steps may have up to 50 meV left. The size correction (after Kumagai and Oba) uses a static permittivity taken as 5.9 to 6.5 by axis. In our DFT code's perturbation theory with r²SCAN a polar vibration is too near zero in frequency to fix the permittivity, and that vibration is taken as real and very soft. Of two sites it is on the one that is lowest at a charge of +1, by 0.28 eV in PBEsol. Its other charges were started only there, and on another site its levels may differ.", "VASP then ran DD-RSH-CAM on two of the defect's structures and on the perfect cell, with the atoms held. Those are the states that were stable in r²SCAN or might become so, and the hybrid hasn't tested any other charge. The valence-band top is the perfect cell's highest level, moved by r²SCAN's step from its k-point to the true top, and the gap of 4.8 eV is DD-RSH-CAM's by our DFT code. DD-RSH-CAM's share of exact exchange falls from 100% at short range to 28% at long range, which is the inverse of the crystal's electronic permittivity, and is half way between at 0.4 Å.", "A carrier that is widely spread in r²SCAN isn't shown to be localised in the hybrid. In so small a cell its exchange with itself and the size correction then make its level too deep, so that isn't settled. In our tests such acceptors came out 0.15 to 0.35 eV deeper than measured.", "As the Fermi level rises through the gap, the defect's charge goes from 0 to −1. (0/−1) isn't settled, and came out 1.94 eV above the valence-band top and 2.91 eV below the conduction-band bottom. No positive state was found to be stable in the gap.", "Counting from the valence-band top, the study from r²SCAN+rVV10's energies, in HSE06's gap of 2.9 eV, has (0/−1) not settled.", "At a charge of 0, with one unpaired electron and 68% of the atoms' spin on two C and one N, one H atom nearby moves 1.3 Å towards the site, and then has 1 C at 1.09 Å, and two C have formed a bond of 1.41 Å. At a charge of −1, one H atom nearby moves 1.3 Å towards the site, and then has 1 C at 1.08 Å, and two C have formed a bond of 1.43 Å.", "At a charge of 0, DD-RSH-CAM leaves a force of 2.1 eV/Å, net of any in the perfect cell, on an atom, so that state might gain up to some tenths of an eV by relaxing.", "Not every starting structure settled in the search for a distortion that traps a hole at a charge of −1, so a lower state at a charge of 0 may have been missed.", "The remaining notes are on the crystal's structure and ground state.", "Its volume ends 7% smaller than in the measured structure from which it began."]}, "run_times": {"this_property": ["Our DFT code, r²SCAN DFPT permittivity and Born charges with their ground state (76 atoms, 20 k-points, further k-points of its own for the field's response): 3.4 min on 16 vCPUs (Intel Xeon).", "Our DFT code, RPA@r²SCAN dielectric matrix at one q-point with its ground state (76 atoms, 2 k-points, 3,205 empty bands, 100 eV screening cutoff): 7.5 min on 16 vCPUs (AMD EPYC).", "Our DFT code, DD-RSH-CAM single point (76 atoms, 12 k-points): 4.9 min on 32 vCPUs (AMD EPYC).", "Our DFT code, DD-RSH-CAM's screened stand-in single point with band energies (76 atoms, 12 k-points, bands at 3 k-points): 8.2 min on 32 vCPUs (Intel Xeon).", "Our DFT code, r²SCAN single point, 2 runs (76 atoms): 12 s (16 k-points) and 37 s (60 k-points) on 16 vCPUs (AMD EPYC).", "Our DFT code, r²SCAN single point with band energies, 3 runs (76 atoms): from 24 s (24 k-points, bands at 4 k-points) to 32 s (16 k-points, bands at 49 k-points) on 16 vCPUs (AMD EPYC), summing to 81 s.", "Our DFT code, HSE06 single point with band energies (76 atoms, 12 k-points, bands at 2 k-points): 6.3 min on 32 vCPUs (AMD EPYC).", "Our DFT code, r²SCAN DFPT Γ-point phonons, permittivity and Born charges with their ground state (76 atoms, 20 k-points, further k-points of its own for the field's response): 24 min on 16 vCPUs (AMD EPYC).", "Our DFT code, r²SCAN DFPT Γ-point phonons with their ground state (76 atoms, 84 k-points): 37 min on 16 vCPUs (Intel Xeon).", "pydefect, finite-size charge corrections, 35 runs: 2 to 5 s each on 4 vCPUs, summing to 2.1 min.", "Its runs, timed or not, include those on the perfect crystal, and the semilocal search for the defect's structures."]}}